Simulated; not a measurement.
{"material": "amorphous SiO₂/largely crystalline HfO₂ with an oxide layer of 50% Nd and 50% W", "family": "dipole layers between amorphous silica and largely crystalline hafnia", "design": {"dopant": "W", "codopant": "Nd", "share": 50}, "added_cations_1e14_per_cm2": {"Nd": 3.63, "W": 3.63}, "method": "Learned potentials made this structure. NEP89 quenched the two films, and PET-MAD relaxed them, and then, with every mass set to 25 u, melted the middle of the stack at 5000 K, held it at 3200 K for 4.5 ps, cooled it to 1400 K in 9 ps and then to 100 K, and relaxed it. r²SCAN in our DFT code at 500 eV (PAW, Γ point, dipole correction) then relaxed it for up to 12 steps, towards 0.12 eV/Å. Atoms tagged 0 stayed where the potentials put them, and those tagged 2 moved as one body. The undoped stacks' and crystalline oxides' values were calculated beforehand in our DFT code, with the same PAW files. A threshold shift is the vacuum step of a blank, which is the same stack with a layer of HfO₂, less this stack's. The learned potential is poor for open 4f shells, so it melted La in place of Nd, and only the DFT relaxation tells the two apart. There Nd is trivalent, with its 4f electrons held in the core, so their levels are left out of the gap.", "check_against_measurements": "This method missed its check: for six elements, differences between mean shifts were 0.32 V off, where 0.25 was allowed and predicting no change gives 0.44. That supports a large change's direction, and not its size. The other quantities are unchecked. No measured shift was compared for Nd. No measured shift was compared for W.", "limits": "There is no silicon channel, gate metal or fixed charge, and the layer was put at the interface by hand. The potentials have no explicit long-range electrostatics. PET-MAD's energies favour large dipoles more than r²SCAN's do, so it probably exaggerates differences between layers. The slab's free faces can set its gap. The melt's height is fixed by an assumed volume for each oxide, which the added thickness mostly repeats.", "note": "This is one small glass. Its step scatters from glass to glass by 0.6 to 1.2 V, depending on the layer, so only the mean of many is a prediction. A state's shares are as our DFT code divides it among the atoms, and another division would give other shares.", "caution": "Some of these results are doubtful; see the notes after them.", "zero_of_the_shifts": "The blank only adds HfO₂ to HfO₂, which should shift nothing, yet its vacuum step lies 0.26 ± 0.05 V from that of the stack with no layer, for an unknown cause. So the zero of these shifts is unsure by about that much, and those from the blank were mostly more negative than the measured ones.", "threshold_shift_of_all_cells_V": {"mean": -0.322, "standard_error": 0.081, "cells": 128, "mean_from_the_stack_with_no_layer": -0.058}, "r2SCAN": {"vacuum_step_hafnia_less_silica_eV": -1.158, "slab_gap_eV": 2.922, "highest_filled_state_shares": {"Si": 0.02, "O": 0.94, "Hf": 0.02, "W": 0.01, "Nd": 0.01}, "lowest_empty_state_shares": {"Si": 0.0, "O": 0.37, "Hf": 0.06, "W": 0.57, "Nd": 0.0}, "threshold_shift_V": -0.863, "largest_force_left_eV_per_angstrom": 0.087, "dopants": {"Nd": {"effective_coordination_number": 5.76, "oxygen_bond_angstrom": 2.392, "share_of_its_oxygens_on_Si": 0.24, "share_of_its_oxygens_on_Hf": 0.68}, "W": {"effective_coordination_number": 4.63, "oxygen_bond_angstrom": 1.844, "share_of_its_oxygens_on_Si": 0.16, "share_of_its_oxygens_on_Hf": 0.58}}, "Si_O_Si_bridges": 44, "oxygens_on_one_Si": 8, "O_O_bonds": 0}, "structure_from_the_learned_potentials": {"cell_angstrom": [10.5, 10.5, 30.0], "elements": "Si O O Si O O Si O O O O O O O O O O O Si Si O Si O O O O Si Si O O Si O O Si Si O Si O Si Si O O O O Si Si O O O O O O O Si Si O O O Si Si Si O O Si O O O Si O O O Si O Hf Hf O Hf O O O Hf O O Hf O O O O O O Hf Hf Hf O O O O Hf O Hf Hf O O Hf Hf O O Hf O Hf Hf O Hf O Hf O Hf O O O O O Hf O O Hf O O O Hf O O O O O O O O O O O Hf O Hf O O O W O Nd O Nd O O O O O W W O O O O O O Nd W O Nd O", "tags": "11011001011100100110111101100100010001010000011110010010001101101000101011122212211221222112121122221112122112222112111122112212112121122122111211111111111111111111111111", "positions_angstrom": [[3.025, 9.614, 11.136], [3.592, 6.778, 9.711], [6.627, 9.704, 5.411], [2.485, 1.679, 12.404], [7.815, 5.995, 12.496], [6.718, 4.893, 7.604], [4.509, 2.993, 8.318], [5.896, 2.886, 9.135], [7.6, 8.615, 7.702], [3.435, 0.305, 12.171], [5.263, 6.107, 11.64], [9.187, 8.731, 9.888], [5.556, 5.339, 5.267], [1.045, 4.351, 5.928], [3.986, 9.748, 9.857], [8.348, 3.036, 8.268], [1.243, 9.675, 5.541], [7.284, 4.726, 10.243], [0.95, 5.744, 11.164], [0.204, 8.68, 6.318], [3.521, 8.228, 11.872], [0.289, 0.387, 11.354], [7.653, 0.723, 13.881], [0.841, 7.044, 10.146], [4.457, 6.346, 7.387], [2.962, 2.293, 13.78], [3.767, 6.668, 11.312], [7.862, 9.688, 6.487], [9.864, 2.401, 6.231], [0.677, 4.332, 10.428], [4.021, 10.445, 8.427], [7.293, 3.114, 5.819], [2.915, 6.08, 5.294], [1.037, 2.845, 9.915], [3.371, 5.82, 8.45], [4.822, 3.277, 6.738], [7.117, 3.914, 8.848], [0.966, 1.085, 12.649], [1.555, 5.878, 6.184], [6.857, 6.012, 11.168], [3.652, 4.265, 8.867], [3.831, 10.454, 5.307], [1.917, 5.953, 7.765], [3.85, 1.557, 8.516], [6.113, 4.17, 6.266], [3.5, 6.444, 15.951], [6.997, 7.262, 10.092], [10.342, 5.816, 12.308], [4.653, 1.95, 19.204], [1.891, 1.73, 6.16], [5.171, 9.845, 7.445], [2.343, 2.421, 10.911], [8.015, 0.734, 6.976], [0.844, 2.901, 6.664], [9.118, 5.155, 13.189], [9.223, 9.119, 5.809], [2.683, 10.059, 7.592], [0.941, 3.118, 8.278], [10.375, 7.864, 9.129], [8.07, 7.84, 9.035], [2.395, 0.167, 6.105], [2.474, 5.801, 11.794], [9.798, 5.458, 14.727], [8.362, 2.306, 6.797], [1.416, 9.78, 10.827], [4.749, 7.971, 5.388], [0.517, 7.113, 5.926], [4.431, 6.442, 5.773], [9.254, 6.783, 8.531], [0.293, 8.938, 7.925], [0.036, 1.552, 10.236], [5.069, 9.499, 5.846], [7.412, 8.293, 18.034], [6.115, 2.441, 20.501], [6.427, 5.004, 17.209], [3.669, 9.174, 22.913], [4.786, 7.426, 23.202], [6.151, 0.423, 24.675], [2.278, 9.09, 18.892], [3.667, 5.68, 22.914], [4.784, 0.425, 23.2], [7.64, 4.128, 20.857], [7.517, 7.364, 20.55], [7.45, 9.168, 24.303], [3.669, 2.177, 22.912], [10.231, 7.555, 20.984], [8.919, 5.672, 22.914], [6.195, 2.169, 22.716], [8.594, 0.419, 24.725], [7.242, 6.521, 15.944], [9.048, 7.363, 19.22], [2.201, 9.173, 24.307], [1.274, 5.633, 20.561], [3.345, 3.927, 24.726], [8.676, 0.395, 17.466], [5.288, 0.402, 21.061], [8.594, 3.917, 24.724], [4.784, 3.928, 23.2], [8.598, 7.421, 24.731], [7.446, 2.168, 24.3], [3.662, 0.266, 19.124], [7.898, 5.628, 18.639], [6.694, 9.229, 15.525], [2.198, 2.175, 24.302], [3.644, 7.436, 19.19], [0.902, 3.926, 24.676], [8.92, 9.168, 22.913], [1.075, 9.145, 20.602], [6.13, 3.847, 18.817], [10.038, 7.42, 23.205], [10.034, 3.92, 23.201], [0.949, 9.164, 22.723], [7.449, 5.67, 24.303], [2.307, 0.517, 20.595], [6.206, 9.043, 20.624], [3.35, 7.428, 24.733], [1.065, 2.142, 20.685], [10.24, 5.678, 19.281], [4.978, 7.38, 21.042], [10.249, 0.407, 21.051], [6.197, 9.167, 22.719], [6.157, 7.421, 24.676], [2.084, 1.617, 15.601], [2.2, 3.733, 20.362], [6.152, 3.924, 24.674], [2.198, 5.676, 24.306], [10.187, 9.324, 19.019], [0.945, 2.169, 22.718], [0.551, 3.175, 14.727], [8.995, 3.942, 19.412], [6.196, 5.671, 22.718], [1.876, 5.993, 15.8], [0.946, 5.669, 22.72], [10.258, 3.841, 21.051], [9.931, 4.102, 17.105], [3.344, 0.427, 24.725], [8.918, 2.168, 22.91], [4.989, 4.035, 21.102], [0.907, 7.42, 24.681], [0.903, 0.425, 24.675], [4.912, 9.176, 19.066], [6.3, 5.621, 20.437], [2.283, 7.45, 20.826], [10.034, 0.42, 23.201], [9.021, 8.714, 14.586], [4.474, 5.208, 16.426], [2.433, 5.837, 18.908], [9.093, 0.523, 19.151], [7.959, 2.009, 19.58], [8.773, 2.336, 15.279], [3.98, 7.114, 14.573], [4.603, 9.188, 14.224], [2.848, 10.194, 15.178], [7.169, 3.523, 16.243], [7.855, 10.049, 20.057], [5.181, 6.146, 18.796], [8.746, 3.619, 13.29], [7.889, 8.111, 16.331], [0.612, 4.566, 15.85], [10.354, 2.051, 19.037], [9.645, 7.771, 16.965], [2.048, 3.518, 16.621], [0.4, 0.702, 15.871], [9.457, 10.168, 11.979], [2.793, 1.004, 17.491], [1.266, 9.154, 16.714], [8.23, 9.688, 13.286], [6.808, 8.92, 12.64], [3.593, 3.874, 18.425], [3.403, 7.642, 17.061]]}, "structure_after_r2SCAN": {"cell_angstrom": [10.5, 10.5, 30.0], "elements": "Si O O Si O O Si O O O O O O O O O O O Si Si O Si O O O O Si Si O O Si O O Si Si O Si O Si Si O O O O Si Si O O O O O O O Si Si O O O Si Si Si O O Si O O O Si O O O Si O Hf Hf O Hf O O O Hf O O Hf O O O O O O Hf Hf Hf O O O O Hf O Hf Hf O O Hf Hf O O Hf O Hf Hf O Hf O Hf O Hf O O O O O Hf O O Hf O O O Hf O O O O O O O O O O O Hf O Hf O O O W O Nd O Nd O O O O O W W O O O O O O Nd W O Nd O", "tags": "11011001011100100110111101100100010001010000011110010010001101101000101011122212211221222112121122221112122112222112111122112212112121122122111211111111111111111111111111", "positions_angstrom": [[2.892, 9.729, 11.075], [3.554, 6.799, 9.696], [6.627, 9.704, 5.411], [2.443, 1.858, 12.275], [7.691, 6.305, 12.382], [6.718, 4.893, 7.604], [4.509, 2.993, 8.318], [5.902, 2.88, 9.122], [7.6, 8.615, 7.702], [3.354, 0.448, 12.081], [5.166, 6.21, 11.618], [9.138, 8.766, 9.892], [5.556, 5.339, 5.267], [1.045, 4.351, 5.928], [3.928, 9.776, 9.853], [8.348, 3.036, 8.268], [1.243, 9.675, 5.541], [7.203, 4.792, 10.224], [0.916, 5.878, 11.101], [0.204, 8.68, 6.318], [3.357, 8.351, 11.808], [0.167, 0.574, 11.348], [7.59, 1.369, 13.611], [0.9, 7.172, 10.079], [4.457, 6.346, 7.387], [2.936, 2.634, 13.553], [3.676, 6.786, 11.31], [7.862, 9.688, 6.487], [9.864, 2.401, 6.231], [0.648, 4.461, 10.376], [4.021, 10.445, 8.427], [7.293, 3.114, 5.819], [2.915, 6.08, 5.294], [0.974, 2.962, 9.891], [3.371, 5.82, 8.45], [4.822, 3.277, 6.738], [7.117, 3.914, 8.848], [0.926, 1.294, 12.593], [1.555, 5.878, 6.184], [6.73, 6.116, 11.089], [3.652, 4.265, 8.867], [3.831, 10.454, 5.307], [1.917, 5.953, 7.765], [3.85, 1.557, 8.516], [6.113, 4.17, 6.266], [3.289, 7.025, 15.638], [6.859, 7.325, 9.984], [10.224, 6.074, 12.122], [4.209, 2.71, 18.849], [1.891, 1.73, 6.16], [5.171, 9.845, 7.445], [2.316, 2.525, 10.774], [8.015, 0.734, 6.976], [0.844, 2.901, 6.664], [8.995, 5.493, 13.025], [9.223, 9.119, 5.809], [2.683, 10.059, 7.592], [0.941, 3.118, 8.278], [10.335, 7.915, 9.132], [8.035, 7.862, 9.042], [2.395, 0.167, 6.105], [2.4, 5.902, 11.802], [9.611, 5.902, 14.529], [8.362, 2.306, 6.797], [1.292, 9.954, 10.804], [4.749, 7.971, 5.388], [0.517, 7.113, 5.926], [4.431, 6.442, 5.773], [9.229, 6.798, 8.577], [0.293, 8.938, 7.925], [-0.071, 1.734, 10.231], [5.069, 9.499, 5.846], [7.143, 9.015, 17.523], [5.73, 3.175, 20.103], [6.204, 5.593, 16.808], [3.247, 9.942, 22.511], [4.365, 8.194, 22.8], [5.73, 1.191, 24.272], [1.952, 9.768, 18.55], [3.246, 6.448, 22.512], [4.362, 1.193, 22.797], [7.255, 4.861, 20.478], [7.113, 8.109, 20.134], [7.028, 9.936, 23.901], [3.247, 2.945, 22.51], [9.807, 8.37, 20.594], [8.498, 6.44, 22.512], [5.774, 2.937, 22.314], [8.172, 1.187, 24.323], [7.024, 7.087, 15.527], [8.685, 8.108, 18.846], [1.78, 9.941, 23.905], [0.899, 6.355, 20.187], [2.923, 4.695, 24.324], [8.277, 1.195, 17.08], [4.898, 1.142, 20.644], [8.172, 4.685, 24.322], [4.362, 4.696, 22.798], [8.177, 8.189, 24.329], [7.025, 2.936, 23.898], [3.342, 0.963, 18.801], [7.526, 6.343, 18.273], [6.656, 9.805, 14.918], [1.777, 2.943, 23.9], [3.294, 8.148, 18.86], [0.481, 4.694, 24.274], [8.499, 9.936, 22.511], [0.706, 9.888, 20.218], [5.787, 4.504, 18.428], [9.616, 8.188, 22.803], [9.612, 4.688, 22.798], [0.528, 9.932, 22.321], [7.027, 6.438, 23.901], [1.913, 1.242, 20.215], [5.848, 9.785, 20.244], [2.929, 8.196, 24.331], [0.703, 2.887, 20.295], [9.832, 6.429, 18.974], [4.581, 8.145, 20.661], [9.85, 1.161, 20.656], [5.776, 9.935, 22.317], [5.735, 8.189, 24.274], [1.857, 2.138, 15.304], [1.83, 4.483, 20.008], [5.731, 4.692, 24.272], [1.777, 6.444, 23.904], [9.856, 10.098, 18.587], [0.524, 2.937, 22.316], [0.422, 3.679, 14.51], [8.62, 4.66, 19.029], [5.775, 6.439, 22.316], [1.682, 6.561, 15.479], [0.525, 6.437, 22.318], [9.873, 4.558, 20.656], [9.822, 4.744, 16.923], [2.923, 1.195, 24.322], [8.497, 2.936, 22.508], [4.592, 4.79, 20.686], [0.486, 8.188, 24.279], [0.481, 1.193, 24.273], [4.593, 9.876, 18.668], [5.943, 6.365, 20.078], [1.886, 8.179, 20.489], [9.613, 1.188, 22.799], [8.942, 9.204, 14.344], [4.224, 5.771, 16.127], [2.028, 6.6, 18.532], [8.744, 1.249, 18.76], [7.603, 2.712, 19.267], [8.699, 2.823, 15.075], [3.857, 7.586, 14.26], [4.38, 9.676, 14.02], [2.565, 10.674, 14.877], [7.172, 4.151, 16.071], [7.502, 10.725, 19.626], [4.773, 6.792, 18.476], [8.648, 3.957, 13.087], [7.77, 8.637, 15.903], [0.488, 5.101, 15.634], [9.998, 2.751, 18.643], [9.43, 8.284, 16.694], [1.918, 4.075, 16.38], [0.138, 1.26, 15.608], [9.28, 10.46, 11.912], [2.504, 1.497, 17.117], [1.037, 9.757, 16.395], [7.898, 10.212, 13.165], [6.482, 9.588, 12.346], [3.362, 4.725, 18.192], [3.166, 8.279, 16.684]]}, "notes_on_the_results": {"known_limit": "Where our DFT code holds a lanthanide's 4f shell in the core, it uses pslibrary's PAW files with an added f projector. That projector was set by agreement with VASP, so a repeat in VASP isn't wholly independent. "}, "run_times": ["melt and quench of 2 cells with the learned potential PET-MAD, 64 runs (170 atoms): 2,180 to 5,684 s each on 4 vCPUs (AMD EPYC, Intel Xeon).", "r²SCAN relaxation in our DFT code, 128 runs (170 atoms): 143 to 1,262 s each on 16 vCPUs (AMD EPYC, Intel Xeon).", "HSE06 single point in our DFT code, 4 runs (170 atoms): 430 to 771 s each on 16 vCPUs (AMD EPYC, Intel Xeon)."]}